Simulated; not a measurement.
{"subject": "InSb with P on 3.12% of the Sb sites (4.5×10²⁰ cm⁻³)", "series": ["Dopants on 3.12% of the Sb sites of InSb (4.5×10²⁰ cm⁻³)", "P on Sb in InSb"], "host": {"name": "InSb", "space_group": "F-43m", "conventional_vectors_ang": {"a": [6.521, 0.0, 0.0], "b": [0.0, 6.521, 0.0], "c": [0.0, 0.0, 6.521]}, "about": "Its lattice was relaxed beforehand in our DFT code, with r²SCAN+rVV10.", "conduction_edge_at": "Γ", "valence_edge_at": "Γ"}, "cell": {"about": "One neutral dopant in a periodic cell with the undoped lattice, so the dopants form an ordered array, all of them substitutional, with no pairs, clusters or compensating defects. It doesn't show whether so much can be dissolved, or how much of it would be active in a real sample. In particular, one neutral dopant can't form a negative DX centre by taking another's electron.", "formula": "In32Sb31P", "nearest_dopants_apart_ang": 13.0, "vectors_ang": [[13.041, 0.0, 0.0], [0.0, 13.041, 0.0], [0.0, 0.0, 13.041]]}, "structure": {"method": "r²SCAN in VASP 6.6.1 (our patched build), on a k-mesh of 3×3×3, through Γ, with our own optimiser. PBEsol first relaxed 6 starts with no symmetry in a cell of 64 atoms: the dopant on its site, with its neighbours moved out or in, with a bond broken in either of two ways, and shaken. r²SCAN then relaxed the lowest few there, each with the symmetry that it nearly had, and the best once more with no symmetry and a bond stretched. A form with less symmetry is taken only if it's lower by about 0.03 eV. In r²SCAN, a dopant whose valence differs from the replaced atom's began with a moment, and unless one is given lost it, or was lower without it. A hybrid's own relaxation, which wasn't run, might trap a carrier that this leaves free.", "site": "Sb site, beside 4 In", "point_group": "-43m", "keeps_the_site's_symmetry": true, "dopant's_move_ang": 0.0, "bonds_ang": ["In 2.616", "In 2.616", "In 2.616", "In 2.616"], "the_replaced_atom's_bonds_ang": ["In 2.824", "In 2.824", "In 2.824", "In 2.824"], "atoms_near_the_dopant_ang": ["P 0.000 0.000 0.000", "In 1.511 -1.511 1.510", "In 1.511 1.511 -1.511", "In -1.511 -1.511 -1.511", "In -1.511 1.511 1.510"]}, "lattice_strain": {"method": "r²SCAN in VASP 6.6.1 (our patched build): the doped cell's stress, less the undoped cell's and corrected for the plane waves' cutoff and the forces left on its atoms, over the host's stiffness. This is the strain that would free the cell, to first order, averaged over the dopant's orientations. It includes the free carriers' own effect. The bands below are at the undoped lattice, and the gap's further change is the undoped host's under this strain, in r²SCAN.", "known_error": "Against measured lattices, for 17 dopants in Si, Ge, diamond, GaAs, GaSb and two oxides, the median error in the strain over the dopants' density was 0.25 Å³, or 9%, with every sign right, which passed our check. In those oxides, Nb's in SrTiO₃ was 1% too large, and Sn's in In₂O₃ 37% too small. It has no layered host.", "mean_linear_strain_percent": -0.308, "linear_strain_over_the_dopants'_density_ang3": -6.84, "gap's_further_change_eV": 0.056}, "bands": {"method": "Each method is a self-consistent run in VASP 6.6.1 (our patched build) on the structure above, with a Gaussian smearing of 0.08 eV and no spin–orbit coupling. Our own script unfolds its orbitals by projecting them on the host's Bloch states. A doped cell's band edge is where most of the weight of the host's edge state has gone, so the dopant's own states may lie in the gap beyond it. Where the dopant splits degenerate states, an edge or valley is the mean of those that fold onto one k-point of the cell. Changes are from the same cell with no dopant, and an edge's own shift is against the mean potential at the cores of the host's atoms beyond the dopant's neighbours. A share on an atom is that of the weight within all the atoms' spheres. Carriers count as free where over half of their orbital (or 35%, if that gives a whole number of them) lies on the host's few states nearest the edge, or nearly all on its nearest dozen, and the edge itself holds some. Two filled orbitals that share one such state evenly count as one. The plane waves reach 330 eV, with the PAW files In_d_GW, P_GW and Sb_GW. The array folds host states near the conduction edge onto each other, and the dopant's self-consistent potential mixes them. The scattering potential is the root-mean-square matrix element between those that first become nearly level, about 0.74 eV from the edge and 0.83 Å⁻¹ apart, times the cell's volume. Where a second band is nearly level at the same wavevector, the mean includes the element with it too, which may be zero by symmetry. In the Born approximation the rate of scattering between them goes as its square. It isn't a mobility, and says nothing of scattering between other states. It's left out where the dopant mixes them strongly with further levels.", "known_error": "For 11 isovalent dopants in tetrahedral hosts and In₂O₃, HSE06's change of gap, with the lattice free, always had the measured sign, and a median error of 0.02 eV, or 18% (15 to 34% in the meta-GGAs). It missed our check on the differences between one host's dopants. In our tests on F in ZnO and Al in Si, a cutoff of 620 eV with finer grids moved the meta-GGAs' change of gap, Fermi level and mass by at most 1%. For Al in 54 atoms of Si, a finer k-mesh moved HSE06's by 3%, 1% and under 1%. The array's shape matters. For 147 dopants in two shapes of cell, scaled to one concentration, r²SCAN's change of gap differed by a median of 0.012 eV (28% of it), and for one in ten by over 0.04 eV, or more than its own size. ", "HSE06, a screened hybrid": {"k_mesh": "2×2×2, shifted off Γ", "spin": "It was run without spin.", "outcome": "It gives no free carriers.", "undoped_gap_eV": 0.317, "gap_change_eV": -0.07, "conduction_edge": {"shift_eV": -0.093, "weight_kept_percent": 96, "on_the_dopant_percent": 2.1}, "valence_edge": {"shift_eV": -0.023, "weight_kept_percent": 98, "on_the_dopant_percent": 1.1}, "gap_between_the_cell's_filled_and_empty_bands_at_the_k_points_run_eV": 0.246, "conduction_band_at_the_level_that_one_electron_for_each_dopant_would_reach": {"slope_over_the_undoped_band's": 0.98, "at_each_pair_of_k_points": [0.98, 0.98], "with_only_the_seven_nearest_put_down_to_the_array": 0.97, "with_the_array's_own_slowing": 0.96, "weight_kept_percent": 98, "on_the_dopant_percent": 2.6, "mostly_in_its_shell": "s", "on_the_replaced_atom_when_undoped_percent": 1.5}, "scattering_potential_for_electrons_eV_ang3": 140.0}, "r²SCAN, a meta-GGA": {"k_mesh": "6×6×6, shifted off Γ", "spin": "It was run without spin.", "outcome": "It gives no free carriers.", "gap_change_eV": -0.068, "conduction_edge": {"shift_eV": -0.091, "weight_kept_percent": 96, "on_the_dopant_percent": 2.0}, "valence_edge": {"shift_eV": -0.023, "weight_kept_percent": 98, "on_the_dopant_percent": 1.1}, "conduction_band_at_the_level_that_one_electron_for_each_dopant_would_reach": {"slope_over_the_undoped_band's": 0.98, "at_each_pair_of_k_points": [0.98, 0.98], "with_only_the_seven_nearest_put_down_to_the_array": 0.97, "with_the_array's_own_slowing": 0.96, "weight_kept_percent": 98, "on_the_dopant_percent": 2.5, "mostly_in_its_shell": "s", "on_the_replaced_atom_when_undoped_percent": 1.4}, "scattering_potential_for_electrons_eV_ang3": 130.0}, "TASK, a meta-GGA made for band gaps": {"k_mesh": "6×6×6, shifted off Γ", "spin": "It was run without spin.", "outcome": "It gives no free carriers.", "gap_change_eV": -0.058, "conduction_edge": {"shift_eV": -0.085, "weight_kept_percent": 97, "on_the_dopant_percent": 2.2}, "valence_edge": {"shift_eV": -0.027, "weight_kept_percent": 98, "on_the_dopant_percent": 1.1}, "conduction_band_at_the_level_that_one_electron_for_each_dopant_would_reach": {"slope_over_the_undoped_band's": 0.98, "at_each_pair_of_k_points": [0.98, 0.98], "with_only_the_seven_nearest_put_down_to_the_array": 0.97, "with_the_array's_own_slowing": 0.95, "weight_kept_percent": 98, "on_the_dopant_percent": 3.0, "mostly_in_its_shell": "s", "on_the_replaced_atom_when_undoped_percent": 1.6}, "scattering_potential_for_electrons_eV_ang3": 140.0}, "LAK, a meta-GGA made for gaps and bonding": {"k_mesh": "6×6×6, shifted off Γ", "spin": "It was run without spin.", "outcome": "It gives no free carriers.", "gap_change_eV": -0.064, "conduction_edge": {"shift_eV": -0.089, "weight_kept_percent": 95, "on_the_dopant_percent": 2.1}, "valence_edge": {"shift_eV": -0.024, "weight_kept_percent": 98, "on_the_dopant_percent": 1.1}, "conduction_band_at_the_level_that_one_electron_for_each_dopant_would_reach": {"slope_over_the_undoped_band's": 0.98, "at_each_pair_of_k_points": [0.97, 0.98], "with_only_the_seven_nearest_put_down_to_the_array": 0.97, "with_the_array's_own_slowing": 0.96, "weight_kept_percent": 98, "on_the_dopant_percent": 2.5, "mostly_in_its_shell": "s", "on_the_replaced_atom_when_undoped_percent": 1.5}, "scattering_potential_for_electrons_eV_ang3": 130.0}}, "run_times": ["PBEsol relaxation of a doped cell in VASP, 6 runs (64 atoms): 304 to 867 s each on 8 vCPUs (Intel Xeon).", "r²SCAN relaxation of a doped cell in VASP, 2 runs (64 atoms): 409 to 1,876 s each on 32 vCPUs (AMD EPYC, Intel Xeon).", "r²SCAN stress of the doped cell in VASP (64 atoms): 1,568 s on 32 vCPUs (AMD EPYC).", "r²SCAN stress of the undoped cell in VASP (64 atoms): 1,483 s on 32 vCPUs (AMD EPYC).", "r²SCAN bands of the doped cell in VASP (64 atoms): 1,245 s on 32 vCPUs (Intel Xeon).", "r²SCAN bands of the undoped cell in VASP (64 atoms): 1,337 s on 32 vCPUs (AMD EPYC).", "TASK bands of the doped cell in VASP (64 atoms): 1,265 s on 32 vCPUs (AMD EPYC).", "TASK bands of the undoped cell in VASP (64 atoms): 1,021 s on 32 vCPUs (Intel Xeon).", "LAK bands of the doped cell in VASP (64 atoms): 1,071 s on 32 vCPUs (AMD EPYC).", "LAK bands of the undoped cell in VASP (64 atoms): 1,173 s on 32 vCPUs (AMD EPYC).", "HSE06 bands of the doped cell in VASP (64 atoms): 5,774 s on 32 vCPUs (AMD EPYC).", "HSE06 bands of the undoped cell in VASP (64 atoms): 4,522 s on 32 vCPUs (Intel Xeon)."]}